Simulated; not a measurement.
{"formula": "CsCrMoF6", "space_group": "C2/c", "property": "band gap", "method": {"name": "HSE06, without phonons or spin–orbit coupling", "program": "dft", "known_error": "In our tests on 44 magnetic insulators of 3d metals, HSE06 missed the measured gap, mostly an edge of absorption, by 0.7 eV on average, and was usually too wide."}, "notes": ["Whether the gap is direct is judged in the zone of the magnetic cell, which is twice as large as the crystal's primitive cell and folds its bands.", "Excitations within a partly filled d shell can absorb light far below this gap.", "An atomic sphere holds only a third to three quarters of a 4d or 5d ion's spin.", "The remaining notes are on the crystal's structure and ground state.", "The gap in r²SCAN+U may be too narrow, but a U on Mo or W can also open a gap in a crystal that is really a metal.", "r²SCAN+U can choose the wrong magnetic order, or give one to a crystal that really has none.", "With a U, an order of the d orbitals can distort a crystal far more than it really does."], "caution": "The crystal's structure or ground state is in some doubt; see the notes after the results.", "values": {"band_gap_eV": 3.92, "gap_type": "direct", "least_direct_gap_eV": 3.92, "sizes_of_the_largest_moments_within_atomic_spheres_μB": {"Cr": 3.17, "Mo": 1.7}}, "structure": {"cell": {"a": 5.807, "b": 9.481, "c": 12.949, "beta": 91.64}, "sites": [["Cs", "4a", 0, 0, 0], ["Cr", "4e", 0, 0.3184, 0.25], ["Mo", "4e", 0, 0.652, 0.25], ["F", "8f", 0.1286, 0.4786, 0.3357], ["F", "8f", 0.1574, 0.2044, 0.8443], ["F", "8f", 0.1878, 0.1696, 0.3255]], "relaxed_in": "r²SCAN+U (U = 1 eV on Cr and 2.7 eV on Mo)", "starting_structure": "a calculated one from the Alexandria database"}, "ground_state": {"method": "r²SCAN+U", "program": "dft", "energy_above_hull_meV_per_atom": 96, "band_gap_eV": 2.27, "magnetic_order": "antiferromagnetic"}, "notes_on_the_results": {"notes": ["The remaining notes are on the crystal's structure and ground state.", "The crystal's relaxation began in space group P-31c with 18 atoms in the primitive cell, and didn't keep that symmetry.", "The lowest calculated mixture of competing phases rests on the fitted energy of Mo, with which that metal's compounds are usually off by 0.1 eV for each of its atoms, and seldom by over 0.3. Alloys and other metal-rich compounds of Mo are left out in r²SCAN+U, and one of them might lower the mixture."]}, "run_times": {"this_property": ["HSE06 single point with band energies (36 atoms, 18 k-points, bands at 6 k-points, spin-polarised): 2.2 min on 32 vCPUs (Intel Xeon)."]}}